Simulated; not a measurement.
{"formula": "KMo3O9", "space_group": "C2/m", "property": "relaxed structure and ground state", "method": {"name": "PBE0", "program": "dft", "in_general": "The crystal is relaxed with density functional theory in a plane-wave PAW code, using PBE0, a hybrid functional with a quarter of exact exchange, with spin. DFT starts from a learned potential's guess (PET-MAD or PET-OMat) where that lies near the starting structure, and from the starting structure too where the guess goes far. A few collinear magnetic orders are tried wherever a moment survives, and the relaxation keeps the starting symmetry unless such an order lowers it. All this is at 0 K, for perfectly ordered crystals, without zero-point energy, spin–orbit coupling, a Hubbard U or long-range dispersion forces. Here r²SCAN relaxes each crystal first and searches its magnetic orders. PBE0 then relaxes it again on a coarser k-mesh, and its energy is corrected to the usual mesh by the change that r²SCAN shows between the two. In HSE06, where we tested it, that leaves an error of about 2 meV per atom in an insulator, and up to 20 in a metal. Where both functionals give a crystal no moments and a gap of over 0.15 eV, and r²SCAN shows that the coarser mesh displaces its structure, that is corrected in the same way.", "caveats": ["Here k is in the reciprocal axes of the conventional cell. PBE0 is meant for wide gaps. In our tests, those that it put under 5 eV were 0.5 eV too wide on average, though ZnO's and AgCl's were a little too narrow."]}, "structure": {"cell": {"a": 15.243, "b": 7.63, "c": 6.398, "beta": 92.72}, "sites": [["K", "4i", 0.2002, 0, 0.8357], ["Mo", "4i", 0.382, 0, 0.3648], ["Mo", "8j", 0.0563, 0.2392, 0.2655], ["O", "4g", 0, 0.2417, 0], ["O", "4i", 0.0355, 0, 0.293], ["O", "4i", 0.2865, 0, 0.4875], ["O", "4i", 0.3523, 0, 0.1076], ["O", "4i", 0.4632, 0, 0.6942], ["O", "8j", 0.0792, 0.2635, 0.5853], ["O", "8j", 0.1607, 0.2348, 0.2004]], "relaxed_in": "PBE0", "starting_structure": "a measured one from the Crystallography Open Database", "before_relaxation": {"space_group": "C2/m", "cell": {"a": 14.299, "b": 7.737, "c": 6.394, "beta": 92.62}, "sites": [["K", "4i", 0.183, 0, 0.8351], ["Mo", "4i", 0.377, 0, 0.3594], ["Mo", "8j", 0.0601, 0.2396, 0.269], ["O", "4g", 0, 0.2415, 0], ["O", "4i", 0.0401, 0, 0.2951], ["O", "4i", 0.2739, 0, 0.4824], ["O", "4i", 0.3473, 0, 0.0967], ["O", "4i", 0.4615, 0, 0.6897], ["O", "8j", 0.0835, 0.2622, 0.5911], ["O", "8j", 0.1726, 0.2412, 0.2037]]}}, "values": {"volume_Å3_per_atom": 14.29, "density_g_per_cm3": 4.21, "formation_energy_eV_per_atom": -1.97, "band_gap_eV": 1.73, "least_direct_gap_eV": 1.75, "magnetic_order": "none"}, "measured": ["Measured at an unlisted temperature: a = 14.299 Å, b = 7.737 Å, c = 6.394 Å and β = 92.62° (Zeitschrift für Naturforschung B 32, 365, 1977; COD 7221173). The relaxed volume is 5.2% larger. In the measured cell, the relaxed fractional coordinates put every atom within 0.25 Å of its measured place."], "notes_on_the_results": {"notes": ["Relaxed KMo₃O₉: space group C2/m, 26 atoms in the primitive cell, 14.29 Å³ per atom, 4.21 g/cm³", "Neighbours: K has 8 O at 2.64 to 3.12 Å [1 more O at 3.65 Å]. Mo1 has 6 O (2 at 1.69, 2 at 1.92 and 2 at 2.39 to 2.41 Å, the nearest two 105° apart) [MoO₆ octahedron, uneven bonds, angles 71 to 105°]. Mo2 has 6 O (5 at 1.66 to 2.07 and 1 at 2.32 Å) [MoO₆ octahedron, uneven bonds, angles 72 to 101°]. O1 and O2 have 2 Mo at 1.86 to 1.87 Å (157 to 179° apart). O3 and O4 have 1 Mo at 1.69 Å and 1 K at 2.64 to 2.83 Å. O5 has 4 Mo (2 at 2.03, 1 at 2.39 and 1 at 2.41 Å, the nearest two 157° apart). O6 has 3 Mo (1 at 1.92, 1 at 2.07 and 1 at 2.32 Å, the nearest two 107° apart) and 1 K at 3.12 Å. O7 has 1 Mo at 1.66 Å and 2 K at 2.95 and 3.03 Å. The shortest Mo–Mo distance is 3.20 Å.", "Formation energy: −1.970 eV per atom, from bcc K (space group Im-3m), bcc Mo (space group Im-3m) and O₂ molecules.", "Magnetism: no moments. No lower state with moments came from a search in r²SCAN, or from a start with high spins in PBE0.", "r²SCAN had relaxed the crystal to 13.74 Å³ per atom.", "Band gap (PBE0): 1.73 eV, indirect, from the zone-boundary point k = (0.5, 0.5, 0) to a point near k = (0, 0.5, 0.29). The least direct gap is 1.75 eV, at the zone-boundary point k = (0.5, 0.5, 0). On this structure r²SCAN's gap is 0.81 eV, and its least direct gap is 0.83 eV. Here k is in the reciprocal axes of the conventional cell. PBE0 is meant for wide gaps. In our tests, those that it put under 5 eV were 0.5 eV too wide on average, though ZnO's and AgCl's were a little too narrow."]}, "run_times": {"this_calculation": ["The learned potential PET-MAD, first guess at the structure, which DFT may not use (26 atoms): 11 s on 4 vCPUs (Intel Xeon).", "r²SCAN single point, 3 runs (26 atoms): from 9 s (120 k-points) to 13 s (128 k-points) on 16 vCPUs, summing to 33 s.", "r²SCAN single point, 3 runs (26 atoms): from 8 s (24 k-points, light settings) to 22 s (24 k-points, spin-polarised, light settings) on 4 vCPUs (AMD EPYC), summing to 39 s.", "r²SCAN relaxation (26 atoms, 30 k-points, 7 steps): 12 s on 16 vCPUs (AMD EPYC).", "PBE0 single point, 3 runs (26 atoms): from 47 s (48 k-points) to 66 s (30 k-points) on 16 vCPUs, summing to 2.9 min.", "PBE0 single point, 2 runs (26 atoms, 30 k-points): 5.2 min and 35 min (spin-polarised) on 16 vCPUs (Intel Xeon).", "PBEsol+U single point (26 atoms, 9 k-points, spin-polarised): 11 s on 4 vCPUs (AMD EPYC).", "PBEsol+U search for the lowest filling of the orbitals (26 atoms, 9 k-points, spin-polarised, light settings): 3.6 min on 4 vCPUs (AMD EPYC).", "PBEsol+U single point (26 atoms, 9 k-points, spin-polarised): 8 s on 4 vCPUs (AMD EPYC).", "PBE0 relaxation (26 atoms, 30 k-points, 9 steps): 2.1 min on 16 vCPUs (AMD EPYC).", "r²SCAN single point with band energies, 2 runs (26 atoms, 64 k-points): 11 s (bands at 53 k-points) and 16 s (bands at 117 k-points) on 16 vCPUs (AMD EPYC).", "PBE0 single point with band energies (26 atoms, 48 k-points, bands at 3 k-points): 51 s on 16 vCPUs (AMD EPYC).", "Together these used 13 vCPU-hours."]}}